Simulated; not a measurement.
{"formula": "Mg2NbIn4", "space_group": "I4/mmm", "property": "optical response and colour of a metal", "method": {"name": "r²SCAN", "program": "dft", "known_error": "In our tests on 21 metals, its reflectance near 633 nm missed the measured one by 4 percentage points in the median, but by 19 to 28 in copper, TiN and AuAl₂, and in an earlier test by 38 in VN."}, "notes": ["The spectrum is that of independent particles, without local fields or spin–orbit coupling. The free electrons' damping isn't calculated, but taken as 0.1 eV. The transitions between bands are smeared by 0.1 eV, and their lifetimes, which would smooth peaks and dips, are left out.", "A reflectance is a flat surface's at normal incidence, and the colour is that of its mirror reflection in daylight. They and ε are means over polarisations. The film is free-standing and has that mean ε, and the sunlight is AM1.5G. The sphere is far smaller than the wavelength, and a value for a range is a mean over photon energy.", "The lowest plasmon is taken as the first energy at which ε₁ rises through zero with an ε₂ under 2, or under 5 if that zero is sharp. The strongest peak of energy loss can lie far higher. Over 8 eV ε₁ often grazes zero, so the plasmon can be many eV wide, and another zero could have counted. Its energy hasn't been tested against measurement."], "structure": {"cell": {"a": 6.175, "c": 8.322}, "sites": [["Mg", "4c", 0, 0.5, 0], ["Nb", "2a", 0, 0, 0], ["In", "8f", 0.25, 0.25, 0.25]], "relaxed_in": "r²SCAN", "starting_structure": "a calculated one from the Alexandria database"}, "values": {"unscreened_plasma_energy_of_free_electrons_eV": 4.75, "least_unscreened_plasma_energy_over_polarisations_eV": 4.2, "polarisation_of_plasmon_and_onset": "across c", "lowest_plasmon_eV": 12.47, "interband_onset_eV": null, "reflectance_percent": {"450 nm": 57, "550 nm": 49, "633 nm": 47, "650 nm": 47}, "permittivity_at_633_nm": {"ε1": 8.5, "ε2": 18}, "interband_ε2": {"0.5 eV": 48, "0.75 eV": 34, "1 eV": 18, "1.25 eV": 13, "1.5 eV": 13, "2 eV": 18, "3 eV": 24, "5 eV": 7.1}, "colour_CIELAB": {"L*": 76, "a*": -1, "b*": -8, "C*": 8}, "sunlight_absorbed_by_an_opaque_piece_percent": 44, "daylight_through_a_10_nm_film_percent": 21, "width_of_hyperbolic_range_eV": 0.0, "absorption_of_a_small_sphere_in_water_um2_per_um3": {"400 to 700 nm": 10, "700 to 1350 nm": 7.7}, "mean_interband_ε2_from_800_to_2500_nm": 24}, "ground_state": {"method": "r²SCAN", "program": "dft", "energy_above_hull_meV_per_atom": 46, "magnetic_order": "none"}, "notes_on_the_results": {"notes": ["The free electrons' plasma energy is 4.75 eV (5.0 across c and 4.2 along c). The plasmon is given for light polarised across c, where the crystal conducts best. That polarisation's ε₁ first rises through zero at 1.41 eV, but with an ε₂ of 14 that is too damped to count as a plasmon. The lowest zero that is sharp, or has little loss, is the plasmon at 12.47 eV.", "Up to 8 eV, the mean ε₂ of the transitions between bands has a local peak of 27 at 2.6 eV. For light polarised across c, the ε₂ of the transitions between bands is already over 1 at 0.3 eV, the lowest energy that is looked at, so no onset is given. A clear window, in which it stays under 1 just above the plasmon, is looked for only where the plasmon lies under 5 eV.", "At 633 nm, depending on the polarisation, it reflects 46% across c and 50% along c, a contrast of 4 points.", "Between 0.5 and 5 eV, a small sphere of it in water absorbs with its most prominent peak at 1.33 eV, where its cross-section for each volume is 9.9 μm² per μm³ and ε is 0.48 + 12i for the polarisation that absorbs most. By 5 eV that cross-section has risen further, to 62. The sphere's plasmon needs ε₁ near −3.5 and a small ε₂.", "From 2.54 eV to 2.87 eV, ε₁ is negative for one polarisation and positive for another, and that is the widest of several such stretches. But to count as hyperbolic it has to be larger in size than ε₂ in both, and no such range is 0.05 eV wide. Within that stretch it comes nearest at 2.63 eV, where ε is 3.2 + 27i across c and −3.1 + 24i along c."]}, "run_times": {"this_property": ["r²SCAN single point with independent-particle optics (7 atoms, 7×7×7 k-mesh, 96 bands, k·p interpolation between the k-points): 54 s on 4 vCPUs (AMD EPYC)."]}}